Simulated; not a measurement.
{"formula": "Ga5P3Te3", "space_group": "Pmm2", "property": "orbital make-up of the electronic states", "method": {"name": "r²SCAN+rVV10, with Löwdin's projections of the states", "program": "our DFT code", "known_error": "In our tests on 61 crystals, our DFT code and VASP agreed within 0.05 eV on a centre and 1 point on a share nine times in ten, but another choice of orbitals often changes a share by 10 to 60% of itself, and typically moves a centre by 0.1 eV, or by 0.3 for an early metal's d and 0.7 for a metal's p."}, "notes": ["Our DFT code projects the states on free atoms' orbitals, made orthogonal by Löwdin's method, and our own script averages over energy, so counts and shares are approximate.", "A shell's centre is the mean energy of the middle 80% of its filled states, over all its element's atoms, and its marks are the means around their 10% and 90% points. Its count includes its share of the bonds, so a formally empty shell has one too.", "Energies are from the Fermi level, and states are counted down to −17 eV. A shell may have gaps between its marks, so its centre is a mean and needn't be a level. Weight in a distant band can pull a mark far out, and the centre too.", "Densities of states are of both spins, and are converged to about 5%, except beside narrow peaks and in dips. Those at the Fermi level are averaged over about 0.1 eV, so beside a steep edge they take in its tail.", "The rest of the states lies in shells that aren't named, such as most elements' outer s, or in no orbital, as between the atoms.", "These states are calculated without spin–orbit coupling, which would split Te 5p."], "caution": "The crystal's structure or ground state is in some doubt; see the notes after the results.", "structure": {"cell": {"a": 3.973, "b": 12.002, "c": 5.649}, "sites": [["Ga", "1a", 0, 0, 0], ["Ga", "2g", 0, 0.324, 0.0392], ["Ga", "2h", 0.5, 0.1524, 0.4984], ["P", "1c", 0.5, 0, 0.7608], ["P", "2g", 0, 0.1561, 0.2604], ["Te", "1b", 0, 0.5, 0.2984], ["Te", "2h", 0.5, 0.3396, 0.7377]], "relaxed_in": "r²SCAN+rVV10", "starting_structure": "a calculated one, made by putting other elements into a structure from the Materials Project or the Crystallography Open Database and relaxing it with the learned potential PET-OMat"}, "values": {"filled_shells": {"Ga 4s": {"electrons_per_atom": 1.1, "centre_eV": -8.48, "lower_mark_eV": -13.2, "upper_mark_eV": -5.0}, "Ga 4p": {"electrons_per_atom": 1.9, "centre_eV": null, "lower_mark_eV": null, "upper_mark_eV": -2.7}, "P 3p": {"electrons_per_atom": 3.7, "centre_eV": -4.72, "lower_mark_eV": -8.0, "upper_mark_eV": -2.6}, "Te 5s": {"electrons_per_atom": 1.7, "centre_eV": -11.92, "lower_mark_eV": -13.5, "upper_mark_eV": -6.4}, "Te 5p": {"electrons_per_atom": 4.2, "centre_eV": -3.58, "lower_mark_eV": -6.9, "upper_mark_eV": -1.5}}, "states_at_the_fermi_level_per_eV_per_atom": 0.025, "mean_states_per_eV_per_atom_in_ranges_from_the_fermi_level": {"−1.5 to 0 eV": 0.078, "−0.3 to 0 eV": 0.032, "0 to 0.3 eV": 0.037, "0 to 1.5 eV": 0.41}, "shares_at_the_fermi_level_percent": {"Te 5p": 70, "Ga 4s": 13, "P 3p": 5, "Ga 4p": 4, "the rest": 7}, "states_at_the_fermi_level_per_eV_per_atom_of_its_element": {"Ga 4s": 0.007, "Ga 4p": 0.002, "P 3p": 0.005, "Te 5s": 0.0, "Te 5p": 0.065}}, "ground_state": {"method": "r²SCAN+rVV10", "program": "our DFT code", "energy_above_hull_meV_per_atom": 39, "magnetic_order": "none"}, "notes_on_the_results": {"notes": ["Part of Ga 4p lies far down, among the s bands, which pull its lower mark down to −12.6 eV, and can pull its centre too, which comes out at −6.08 eV, so neither is given as a value.", "Within 1.5 eV of the Fermi level the density of states, per eV and atom and averaged over about 0.1 eV, is highest (0.81) at +1.25 eV. Within 1.5 eV of the Fermi level it is lowest (0.016) at +0.05 eV.", "The remaining notes are on the crystal's structure and ground state.", "The ground state's bands, in r²SCAN+rVV10, touch or overlap only slightly, and that functional can close a real gap."]}, "run_times": {"this_property": ["Our DFT code, r²SCAN+rVV10 single point with density of states (11 atoms, 189 k-points, 1,224-point k-mesh for the density of states): 62 s on 16 vCPUs (AMD EPYC)."]}}